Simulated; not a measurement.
{"formula": "HfO2", "space_group": "Pnma", "property": "point defect", "of": {"defect": "Al on Hf's site"}, "method": {"name": "DD-RSH-CAM supercell at one k-point, with the atoms held where r²SCAN left them after a search in PBEsol, and corrected for its size", "program": "VASP 6.6.1, with our DFT code for the band gap and the permittivities, and pydefect 0.10.1 for the correction", "known_error": "Four deep acceptors' levels were 0.4 to 1.2 eV deeper than measured."}, "notes": ["Charges from +1 to −1 were calculated, in a supercell of 96 atoms whose images lie 10.8 Å apart. There, at one mean-value k-point, away from Γ, VASP relaxed ten defect structures with PBEsol, and then, with r²SCAN, the best at each charge that the defect held. A relaxation stops, often at its first step in the second functional, once it is predicted to gain under 4 meV more in the first or 8 meV in the second, and that gain is counted. One that runs out of steps may have up to 50 meV left. The size correction (after Kumagai and Oba) uses a static permittivity of 25 to 27 by axis.", "This Al has no valence electron left to give once the defect's charge is −1, so at +1 the further holes are on the host's atoms. Only the nearest neighbours are listed, so longer bonds may be left out.", "The remaining notes are on the crystal's structure and ground state.", "The gap in r²SCAN is typically 20 to 30% too narrow, by our tests."], "caution": "Some of these results are doubtful; see the notes after them.", "structure": {"cell": {"a": 5.541, "b": 3.317, "c": 6.468}, "sites": [["Hf", "4c", 0.2479, 0.25, 0.109], ["O", "4c", 0.3602, 0.25, 0.4244], ["O", "4c", 0.4775, 0.25, 0.8404]], "relaxed_in": "r²SCAN", "starting_structure": "a calculated one from the Materials Project"}, "values": {"host_band_gap_eV": 5.66, "stable_charges": [1, -1], "transition_levels": [{"charges": "+1/-1", "above_valence_band_eV": 2.18, "below_conduction_band_eV": 3.49}]}, "ground_state": {"method": "r²SCAN", "program": "our DFT code", "energy_above_hull_meV_per_atom": 116, "magnetic_order": "none"}, "notes_on_the_results": {"notes": ["VASP then ran DD-RSH-CAM on four of the defect's structures and on the perfect cell, with the atoms held. Those are the states that were stable in r²SCAN or might become so, and the hybrid hasn't tested any other charge. The valence-band top is the perfect cell's highest level, moved by r²SCAN's step from its k-point to the true top, and the gap of 5.7 eV is DD-RSH-CAM's by our DFT code. These values leave out spin–orbit coupling, which narrows the ground state's gap by 0.05 eV. DD-RSH-CAM's share of exact exchange falls from 100% at short range to 19% at long range, which is the inverse of the crystal's electronic permittivity, and is half way between at 0.3 Å. Where a band edge is made of d levels whose shell isn't full, DD-RSH-CAM's gap can be far too wide: by 1 to 3 eV in the monoxides from MnO to NiO (Liu et al., 2020, J. Phys.: Condens. Matter 32, 015502). In our tests it is 0.7 eV too wide in TiO₂, whose shell is empty, and in LiCoO₂, whose cobalt has no moment, it is 6.5 eV where HSE06 gives 4.2.", "As the Fermi level rises through the gap, the defect's charge goes from +1 to −1. (+1/−1) lies 2.18 eV above the valence-band top and 3.49 eV below the conduction-band bottom. It takes more than one electron at once (negative U), and there the charge 0 lies 0.41 eV higher.", "Counting from the valence-band top, the study from r²SCAN's energies, in HSE06's gap of 5.0 eV, has (+1/−1) at 1.44 eV. That puts (+1/−1) 3.54 eV below HSE06's conduction-band bottom.", "At a charge of −1, it has 5 O at 1.89 to 2.09 Å, where Hf had 9 O at 2.13 to 2.56 Å (of which 4 O are now 2.65 to 2.86 Å away), and lies 0.3 Å off the site. At a charge of +1, it has 5 O at 1.82 to 1.91 Å, where Hf had 9 O at 2.13 to 2.56 Å (of which 4 O are now 2.64 to 3.05 Å away), and lies 0.7 Å off the site, and one O atom has moved 1.3 Å towards the defect's site, and two O have formed a bond of 1.51 Å.", "At a charge of +1, DD-RSH-CAM leaves a force of 1.4 eV/Å, net of any in the perfect cell, on an atom, so that state might gain up to some tenths of an eV by relaxing.", "The remaining notes are on the crystal's structure and ground state.", "The crystal lies 116 meV per atom above another structure of this formula, a measured one (COD 1528988) in space group P2_1/c."]}, "run_times": {"this_property": ["Our DFT code, r²SCAN DFPT permittivity and Born charges with their ground state (12 atoms, 72 k-points, further k-points of its own for the field's response): 10 s on 16 vCPUs (AMD EPYC).", "Our DFT code, RPA@r²SCAN dielectric matrix at one q-point with its ground state (12 atoms, 4 k-points, 1,067 empty bands, 150 eV screening cutoff): 16 s on 16 vCPUs (Intel Xeon).", "Our DFT code, DD-RSH-CAM single point (12 atoms, 54 k-points): 26 s on 16 vCPUs (AMD EPYC).", "Our DFT code, r²SCAN single point (12 atoms, 72 k-points): 4 s on 4 vCPUs (Intel Xeon 6975P-C).", "Our DFT code, HSE06 single point (12 atoms, 54 k-points): 21 s on 16 vCPUs (AMD EPYC).", "Our DFT code, r²SCAN single point with band energies (12 atoms, 250 k-points, bands at 4 k-points): 8 s on 4 vCPUs (AMD EPYC 9R45).", "Our DFT code, r²SCAN DFPT Γ-point phonons, permittivity and Born charges with their ground state (12 atoms, 72 k-points, further k-points of its own for the field's response): 21 s on 16 vCPUs (AMD EPYC).", "pydefect, finite-size charge corrections, 19 runs: 2 to 3 s each on 4 vCPUs, summing to 47 s.", "Its runs, timed or not, include those on the perfect crystal, and the semilocal search for the defect's structures."]}}